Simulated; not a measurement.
{"formula": "SnTa2O6", "space_group": "C2/c", "property": "band gap under pressure", "method": {"name": "r²SCAN, from cells of slightly less and more volume with the shape and atoms relaxed, at 0 K", "program": "dft", "known_error": "In our tests of r²SCAN on nine mostly stiff crystals without moments, the gap's dE/d ln V was on average 1.0 eV from the measured one and its dE/dP 7 meV per GPa, though a soft crystal's error per GPa can be many times that."}, "notes": ["The slopes leave out spin–orbit coupling, which can change them.", "The remaining notes are on the crystal's structure and ground state.", "The gap in r²SCAN is typically 20 to 30% too narrow, by our tests."], "structure": {"cell": {"a": 17.264, "b": 4.87, "c": 5.556, "beta": 91.38}, "sites": [["Sn", "4e", 0, 0.2289, 0.25], ["Ta", "8f", 0.1699, 0.2434, 0.6635], ["O", "8f", 0.073, 0.08, 0.5945], ["O", "8f", 0.1442, 0.4594, 0.9279], ["O", "8f", 0.2188, 0.062, 0.3515]], "relaxed_in": "r²SCAN", "starting_structure": "a calculated one from the Materials Project"}, "values": {"gap_slope_with_pressure_meV_per_GPa": -25.8, "gap_slope_with_log_volume_eV": 3.1, "least_direct_gap_slope_with_log_volume_eV": 3.27, "hydrostatic_bulk_modulus_GPa": 120}, "ground_state": {"method": "r²SCAN", "program": "dft", "energy_above_hull_meV_per_atom": 0, "band_gap_eV": 2.45, "band_gap_with_spin_orbit_eV": 2.4, "magnetic_order": "none"}, "notes_on_the_results": {"notes": ["With 2% less and more volume (steps of 0.02 in ln V), and the shape and atoms relaxed, the pressure changes by +2.47 and −2.35 GPa, which is a bulk modulus of 120 GPa. Each 1% of volume changes a by 0.39%, b by 0.23% and c by 0.38%, and the angles too.", "The r²SCAN gap changes by −63 meV when squeezed and by +61 meV when stretched, so dE/d ln V is 3.10 eV and dE/dP is −25.8 meV per GPa.", "The least direct gap changes by −62 meV when squeezed and by +68 meV when stretched, so its dE/d ln V is 3.27 eV and its dE/dP is −27.2 meV per GPa.", "The remaining notes are on the crystal's structure and ground state.", "The crystal's relaxation began in space group Cc with 18 atoms in the primitive cell, and ended within 0.03 Å of the higher symmetry of space group C2/c."]}, "run_times": {"this_property": ["r²SCAN relaxation in a fixed cell, 7 runs (18 atoms, 196 k-points): from 10 s (1 step) to 2.1 min (8 steps) on 16 vCPUs, summing to 7.2 min.", "r²SCAN single point with band energies, 3 runs (18 atoms, 36 k-points, bands at 51 k-points): 4 s each on 16 vCPUs (AMD EPYC), summing to 12 s.", "Together these used 2.0 vCPU-hours."]}}